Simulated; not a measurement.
{"formula": "Y2MgZn4Al3", "space_group": "P-4m2", "property": "relaxed structure and formation energy", "method": {"name": "r²SCAN", "program": "dft", "known_error": "On alloys and other crystals with few anions or none in our tests, it missed measured formation enthalpies by 0.05 eV per atom and volumes by 1.5% on average. Its competing phases and elements may have used any of our builds. Put on one zero, their energies agreed within 0.13 meV per atom in nine of ten, but about one magnetic run in fifty ended in another state."}, "notes": ["A learned potential took the relaxation's first steps, and DFT finished it. No distortion of lower symmetry was looked for, except any that an order of spins or orbitals brings, so the crystal may be unstable against one.", "The hull is built from a list of measured and predicted phases of these elements, in the same method. Most of those were relaxed by a learned potential and then loosely by DFT, which in a few left the potential's cell as it was.", "In our tests the cohesive energies of 22 transition metals missed by 0.4 eV per atom on average, and a compound carries its elements' errors in proportion.", "The states at the Fermi level are averaged over about 0.1 eV.", "A label such as Zn1 counts that element's sites, in the structure's order.", "The formation energy is relative to hcp Y (ferromagnetic in r²SCAN, unlike the real metal; the moments lower that metal by about 40 meV per Y atom), hcp Mg, hcp Zn and fcc Al.", "Our list of phases has no other structure of this formula, so none was compared."], "structure": {"cell": {"a": 4.179, "c": 10.842}, "sites": [["Y", "2g", 0, 0.5, 0.2607], ["Mg", "1a", 0, 0, 0], ["Zn", "1c", 0.5, 0.5, 0.5], ["Zn", "1d", 0, 0, 0.5], ["Zn", "2g", 0, 0.5, 0.8553], ["Al", "1b", 0.5, 0.5, 0], ["Al", "2g", 0, 0.5, 0.6328]], "relaxed_in": "r²SCAN", "before_relaxation": {"source": "a calculated one from the Alexandria database", "space_group": "P-4m2", "cell": {"a": 4.224, "c": 10.843}, "sites": [["Y", "2g", 0, 0.5, 0.2631], ["Mg", "1a", 0, 0, 0], ["Zn", "1c", 0.5, 0.5, 0.5], ["Zn", "1d", 0, 0, 0.5], ["Zn", "2g", 0, 0.5, 0.8558], ["Al", "1b", 0.5, 0.5, 0], ["Al", "2g", 0, 0.5, 0.6326]]}}, "values": {"formation_energy_eV_per_atom": -0.383, "energy_above_hull_meV_per_atom": 40, "cohesive_energy_eV_per_atom": 3.04, "band_gap_eV": 0.0, "states_at_fermi_level_per_eV_per_atom": 0.33, "unenhanced_sommerfeld_coefficient_mJ_per_K2_per_mol_of_atoms": 0.78, "density_g_per_cm3": 4.78, "volume_Å3_per_atom": 18.93, "magnetic_order": "none", "dimensions_of_bonding": 3, "is_polar": false, "nearest_neighbours_Å": {"Zn–Al": 2.41, "Mg–Zn": 2.61, "Y–Al": 3.17}, "neighbours": {"Y": "6 Al (4 at 3.17 and 2 at 3.52 Å), 8 Zn (4 at 3.21 and 4 at 3.33 Å) and 2 Mg at 3.52 Å", "Mg": "4 Zn at 2.61 Å, 4 Al at 2.95 Å and 4 Y at 3.52 Å [distorted cuboctahedron]", "Zn1 and Zn2": "4 Al at 2.54 Å, 4 Zn at 2.95 Å and 4 Y at 3.33 Å [distorted cuboctahedron]", "Zn3": "3 Al (1 at 2.41 and 2 at 2.61 Å), 2 Mg at 2.61 Å and 4 Y at 3.21 Å", "Al1": "4 Zn at 2.61 Å, 4 Mg at 2.95 Å and 4 Y at 3.52 Å [distorted cuboctahedron]", "Al2": "5 Zn (1 at 2.41 and 4 at 2.54 Å) and 4 Y at 3.17 Å"}, "lowest_mixture_of_other_formulas": [{"formula": "YZn2Al2", "space_group": "I4/mmm", "share_of_atoms": 0.75, "formation_energy_eV_per_atom": -0.467, "structure_is_by_analogy": true}, {"formula": "YMgZn2", "space_group": "Fm-3m", "share_of_atoms": 0.2, "formation_energy_eV_per_atom": -0.361, "structure_is_from": "the Materials Project"}, {"formula": "Mg", "share_of_atoms": 0.05}], "energy_above_that_mixture_meV_per_atom": 40}, "notes_on_the_results": {"notes": ["No lower state came from starting with parallel or opposed spins."]}, "run_times": {"relaxation_and_ground_state": ["The learned potential PET-MAD, first guess at the structure, which DFT may not use (10 atoms): 11 s on 4 vCPUs (AMD EPYC).", "r²SCAN single point, 8 runs (10 atoms): from 10 s (196 k-points, light settings) to 23 s (196 k-points, spin-polarised, light settings) on 4 vCPUs (AMD EPYC), summing to 2.0 min.", "r²SCAN single point, 4 runs (20 atoms, spin-polarised, light settings): from 11 s (98 k-points) to 14 s (108 k-points) on 16 vCPUs (AMD EPYC), summing to 51 s.", "r²SCAN relaxation (10 atoms, 196 k-points, 5 steps): 18 s on 4 vCPUs (AMD EPYC).", "r²SCAN single point with band energies (10 atoms, 256 k-points, bands at 115 k-points): 9 s on 16 vCPUs (AMD EPYC).", "Together these used 26 vCPU-minutes."]}}